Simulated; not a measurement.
{"formula": "CaCuN", "space_group": "P4_2/mmc", "property": "point defect", "of": {"defect": "Ho on Ca's site"}, "method": {"name": "HSE06 supercell at one k-point, with the atoms held where r²SCAN left them after a search in PBEsol, and corrected for its size, with the 4f electrons of Ho held in the core, as many as Ho³⁺ has", "program": "VASP 6.6.1, with our DFT code for the band gap and the permittivities, and pydefect 0.10.1 for the correction", "known_error": "This sort of defect wasn't checked systematically, but donors' levels deeper than 0.1 eV were 0.3 eV from measured ones on average, and anion vacancies' 0.5 eV; any level at which the 4f shell of Ho gains or loses an electron is missing, and so is any charge that needs one."}, "notes": ["Charges from +1 to −1 were calculated, in a supercell of 48 atoms whose images lie 10.0 Å apart. There, at one mean-value k-point, away from Γ, VASP relaxed nine defect structures with PBEsol, and then, with r²SCAN, the best at each charge that the defect held. A relaxation stops, often at its first step in the second functional, once it is predicted to gain under 4 meV more in the first or 8 meV in the second, and that gain is counted. One that runs out of steps may have up to 50 meV left. The size correction (after Kumagai and Oba) uses a static permittivity of 12.2 to 17.6 by axis, from our DFT code's perturbation theory with r²SCAN. That functional gives this crystal a direct gap of only 0.51 eV, so the permittivity is a rough one, from a coarse k-mesh that avoids the points of high symmetry.", "Only the nearest neighbours are listed, so longer bonds may be left out.", "A shallow level's depth isn't the hybrid's own, since the model takes its mass and permittivity from the study in r²SCAN."], "caution": "Some of these results are doubtful; see the notes after them.", "values": {"host_band_gap_eV": 1.38, "stable_charges": [1, 0], "further_charges_may_be_stable": true, "transition_levels": [{"charges": "+1/0", "above_valence_band_eV": 1.37, "below_conduction_band_eV": 0.01, "kind": "shallow donor"}]}, "structure": {"cell": {"a": 3.667, "c": 6.755}, "sites": [["Ca", "2e", 0, 0, 0.25], ["Cu", "2b", 0.5, 0.5, 0], ["N", "2c", 0, 0.5, 0]], "relaxed_in": "r²SCAN", "starting_structure": "a calculated one from the Alexandria database"}, "ground_state": {"method": "r²SCAN", "program": "our DFT code", "energy_above_hull_meV_per_atom": 0, "magnetic_order": "none"}, "notes_on_the_results": {"notes": ["VASP then ran HSE06 on two of the defect's structures and on the perfect cell, with the atoms held. Those are the states that were stable in r²SCAN or might become so, and the hybrid hasn't tested any other charge. The valence-band top is the perfect cell's highest level, moved by r²SCAN's step from its k-point to the true top, and the gap of 1.4 eV is HSE06's by our DFT code.", "As the Fermi level rises through the gap, the defect's charge goes from +1 to 0. (+1/0) is shallow: no deeper state of its electron was found, and a hydrogen-like model with a calculated band mass of 0.25 free-electron masses binds it by roughly 0.014 eV. No negative state was found to be stable in the gap.", "Counting from the valence-band top, the study from r²SCAN's energies, in the same gap, has (+1/0) shallow, about 0.014 eV from the conduction-band bottom by a hydrogen-like model.", "At a charge of +1, it has 4 N at 2.34 Å, where Ca had 4 N at 2.49 Å.", "In HSE06 some of the charge is in a band at a charge of 0, so that state is left out.", "The 4f electrons of Ho are held in the core, so any band edge, level or trapping that they would bring is left out. At a charge of −1 the extra electrons spread widely from each of the search's usual starting structures that settled in PBEsol, whose conduction band lies too low. So three distorted starting structures were relaxed again at a k-point where that band lies 0.10 eV higher. None gave a settled structure with those electrons localised in the gap. A DX centre isn't ruled out.", "These further numbers aren't settled. A state at a charge of 0 isn't counted, since some of the charge is in a band. If it is counted, then by HSE06's own states, at +1 and 0, (+1/0) lies 0.42 eV inside the conduction band. The energy of so spread an electron depends on the cell. At its one k-point, the perfect crystal's lowest empty level lies 0.82 eV above the conduction-band bottom, and the electron gains up to 0.18 eV by exchange with itself.", "The remaining notes are on the crystal's structure and ground state.", "In r²SCAN, a gap as narrow as this crystal's is often half the real one, or less."]}, "run_times": {"this_property": ["Our DFT code, r²SCAN single point (6 atoms, 100 k-points): 5 s on 4 vCPUs (Intel Xeon).", "Our DFT code, HSE06 single point with band energies (6 atoms, 216 k-points, bands at 2 k-points): 54 s on 16 vCPUs (Intel Xeon).", "Our DFT code, r²SCAN single point with band energies (6 atoms, 216 k-points, bands at 4 k-points): 5 s on 4 vCPUs (Intel Xeon).", "Our DFT code, r²SCAN DFPT permittivity and Born charges with their ground state (6 atoms, 108 k-points): 2.1 min on 4 vCPUs (Intel Xeon).", "Our DFT code, r²SCAN DFPT Γ-point phonons with their ground state (6 atoms, 108 k-points): 4.4 min on 4 vCPUs (Intel Xeon).", "pydefect, finite-size charge corrections, 9 runs: 2 to 3 s each on 4 vCPUs (AMD EPYC), summing to 20 s.", "Its runs, timed or not, include those on the perfect crystal, and the semilocal search for the defect's structures."]}}